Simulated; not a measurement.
{"formula": "Na2Mn3O7", "space_group": "P-1", "property": "orbital make-up of the electronic states", "method": {"name": "r²SCAN+U (U = 1.7 eV on Mn), with Löwdin's projections of the states", "program": "our DFT code", "known_error": "In our tests on eleven compounds of Cr to Ni, VASP's U, which acts on other orbitals than our DFT code's, gave the d states 1 to 9 points more of the valence edge, in one made the lowest empty state another band's, and moved the d states' centre up by up to 0.4 eV and the anion's p down by up to 0.6 in the five where those were compared, while another choice of orbitals often changes a share by 10 to 60% of itself."}, "notes": ["Our DFT code projects the states on free atoms' orbitals, made orthogonal by Löwdin's method, and our own script averages over energy, so counts and shares are approximate.", "A shell's centre is the mean energy of the middle 80% of its filled states, over all its element's atoms, and its marks are the means around their 10% and 90% points. Its count includes its share of the bonds, so a formally empty shell has one too.", "What a shell has below the lowest energy that is counted, as in the 2s bands of N, O and F, is left out, so its count can be short.", "Energies are from the valence-band top, and states are counted down to −12 eV. A shell may have gaps between its marks, so its centre is a mean and needn't be a level. Weight in a distant band can pull a mark far out, and the centre too.", "The U lowers the filled states of the shell that it acts on and raises the empty ones, so these figures depend on its size.", "The shares of the highest filled and the lowest empty state are means over any states that are degenerate with them. Those within 0.3 eV can differ, since a flatter band nearby can outweigh that state.", "The rest of the states lies in shells that aren't named, such as most elements' outer s, or in no orbital, as between the atoms. Most metals' empty p shells aren't projected on, so their neighbours' counts and shares take in part of that weight.", "The remaining notes are on the crystal's structure and ground state.", "In our tests on oxides, the gap in r²SCAN with a U missed measured ones by 0.5 eV on average, and was about as often too wide as too narrow.", "r²SCAN+U can choose the wrong magnetic order, or give one to a crystal that really has none."], "caution": "The crystal's structure or ground state is in some doubt; see the notes after the results.", "values": {"filled_shells": {"Mn 3d": {"electrons_per_atom": 4.8, "centre_eV": -4.01, "lower_mark_eV": -6.1, "upper_mark_eV": -1.5}, "O 2p": {"electrons_per_atom": 5.0, "centre_eV": -2.94, "lower_mark_eV": -5.3, "upper_mark_eV": -0.9}}, "shares_within_0.3_eV_of_the_valence_band_top_percent": {"O 2p": 78, "Mn 3d": 20, "the rest": 2}, "shares_within_0.3_eV_of_the_conduction_band_bottom_percent": {"Mn 3d": 53, "O 2p": 38, "the rest": 9}, "shares_of_the_highest_filled_state_percent": {"O 2p": 79, "Mn 3d": 20, "the rest": 1}, "shares_of_the_lowest_empty_state_percent": {"Mn 3d": 54, "O 2p": 34, "the rest": 11}, "other_spins_edge_below_the_valence_band_top_eV": 0.57, "other_spins_edge_above_the_conduction_band_bottom_eV": 0.48, "top_and_bottom_have_opposite_spins": false}, "structure": {"cell": {"a": 6.7, "b": 6.739, "c": 7.552, "alpha": 103.6, "beta": 109.24, "gamma": 111.29}, "sites": [["Na", "2i", 0.1637, 0.1721, 0.4362], ["Na", "2i", 0.2387, 0.3139, 0.0225], ["Mn", "2i", 0.1423, 0.6399, 0.4193], ["Mn", "2i", 0.2793, 0.7808, 0.8584], ["Mn", "2i", 0.4232, 0.9206, 0.279], ["O", "2i", 0.0469, 0.356, 0.2216], ["O", "2i", 0.1132, 0.8006, 0.2536], ["O", "2i", 0.1894, 0.5105, 0.6337], ["O", "2i", 0.2372, 0.9144, 0.6529], ["O", "2i", 0.3703, 0.6816, 0.0635], ["O", "2i", 0.3771, 0.0563, 0.0855], ["O", "2i", 0.4714, 0.7927, 0.4815]], "relaxed_in": "r²SCAN+U (U = 1.7 eV on Mn)", "starting_structure": "a calculated one from the Materials Project"}, "ground_state": {"method": "r²SCAN+U", "program": "our DFT code", "energy_above_hull_meV_per_atom": 0, "magnetic_order": "ferromagnetic", "kind_of_order_is_decided_in_this_method": false}, "notes_on_the_results": {"notes": ["The remaining notes are on the crystal's structure and ground state.", "The magnetic order is undecided, since the lowest states are too close to rank with confidence.", "The gap depends on the order: in r²SCAN+U and on the same k-points, another state, with opposed spins and no net moment, has a gap that is 0.09 eV wider."]}, "run_times": {"this_property": ["Our DFT code, r²SCAN+U single point with density of states (24 atoms, 100 k-points, 900-point k-mesh for the density of states, spin-polarised): 2.9 min on 16 vCPUs (AMD EPYC)."]}}